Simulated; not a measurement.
{"material": "P4/mbm YB₄(110) on Pmmn Cu₃Al(001)", "family": "joints between two conductors", "design": {"substrate": "Cu3Al", "film": "YB4", "fit": 1}, "method": "One abrupt interface between two stoichiometric slabs in vacuum, at 0 K, with the film strained to the substrate. Indices are on the axes of each space group's standard setting. Each crystal was relaxed beforehand in r²SCAN+rVV10 in VASP. The learned potential PET-MAD ranked its faces and endings, and with D3 chose the arrangement, and but for magnetic metals and some other magnets set the film's thinning and inner displacements and each slab's far face, which DFT holds as they are. r²SCAN+rVV10 in our DFT code (PAW, 480 eV, dipole correction) relaxed up to 6 Å on each side of the interface, and the same atoms of each slab alone, for up to three pairs of endings. The values are those of the pair with the highest work of separation less the cost of its two cuts, which is the potential's less what the bare slabs gain in DFT.", "check_against_measurements": {"summary": "The works were compared with published values for 30 pairs. The 6 pairs of solid elements, whose values rest on estimated surface energies, were 0.27 J/m² off (root mean square), but the 24 of a metal on a carbide, nitride or boride, mostly measured as liquid drops and then raised by 28% (the median by which the solid metals' calculated surface energies exceed their liquids' measured surface tensions), were 1.3 J/m² too high on average, and their differences hardly beat predicting none (1.15 against 1.26 J/m²). The work functions of 41 faces, nearly all of elements, were 0.31 eV off, and 0.11 eV too low on average. Works between other compounds, and the distance, are unchecked. About a fifth of the library was added after this comparison: most of its magnets, ordered alloys and semimetals, every crystal of over 24 atoms, and those with Pr, Nd or a noble gas.", "properties": {"work of separation": {"bar": "missed, with an error in a change of 1.18 J/m², against a bar of 0.45 and 1.44 for predicting no change", "least_change_taken_as_resolved": "1.45 J/m²"}, "contact potential": {"bar": "missed, with an error in a change of 0.41 eV, against a bar of 0.30 and 0.82 for predicting no change", "least_change_taken_as_resolved": "0.45 eV"}}}, "warnings": ["Nothing tests how far the two crystals would react in time, or whether this interface could be grown. Other faces, endings or oxygen contents can give very different values."], "substrate": {"formula": "Cu3Al", "space_group": "Pmmn", "lattice_lengths_A": [4.175, 5.096, 4.498], "face": "(001)", "cells_in_the_ending": 1, "outer_planes_before_relaxing": "Cu₂, CuAl at 0.8 Å, CuAl at 2.3 Å", "on_the_relaxed_bare_face": "each element's outermost atom lies at a depth of 0.0 Å for Cu and 0.6 Å for Al", "bare_work_function_eV": 4.81}, "film": {"formula": "YB4", "space_group": "P4/mbm", "lattice_lengths_A": [7.096, 7.096, 4.013], "face": "(110)", "cells_in_the_ending": 1, "outer_planes_before_relaxing": "B, B₂ at 0.6 Å, YB₂ at 0.9 Å, B₄ at 1.6 Å", "on_the_relaxed_bare_face": "each element's outermost atom lies at a depth of 0.0 Å for B and 0.5 Å for Y", "note": "The lattice lengths are the unstrained crystal's, and the bare levels the strained film's.", "bare_work_function_eV": 4.84}, "fit": "1 cell of YB₄(110) on 2 of Cu₃Al(001), with [001] along [100], in 42.6 Å² and 108 atoms; the film is strained by +4.0% and +1.6% in the plane and −1.2% along its normal", "values": {"work_of_separation_J_per_m2": 2.9, "shortest_distance_across_A": 2.0, "contact_potential_eV": 0.03}, "standard_errors": {"work_of_separation_J_per_m2": 0.05, "contact_potential_eV": 0.91, "shortest_distance_across_A": 0.08}, "definitions": {"work_of_separation_J_per_m2": "The energy to part the interface into two relaxed slabs, with the film still strained.", "shortest_distance_across_A": "The shortest distance between an atom of the substrate and one of the film.", "contact_potential_eV": "The film's work function less the substrate's, on the bare faces that join.", "standard_errors": "Rough allowances for tied endings, a field in a slab, charge in r²SCAN's bands or a semimetal's gap on the k-mesh. They aren't statistical, and leave out the method's own error."}, "search": ["the learned potential PET-MAD, with D3's dispersion, relaxed 32 placings of 4 pairs of endings, and has a work of separation of 3.28 J/m² for this one", "Cu₃Al ends, before relaxing and in one cell of its face, in Cu₂, CuAl at 0.8 Å, CuAl at 2.3 Å", "YB₄ ends, before relaxing and in one cell of its face, in B, B₂ at 0.6 Å, YB₂ at 0.9 Å, B₄ at 1.6 Å"], "other_endings": ["in the same DFT with Cu₃Al ending in CuAl, Cu₂ at 0.8 Å, Cu₂ at 2.2 Å and YB₄ ending in Y₂B₂, B at 0.9 Å, B₂ at 1.4 Å, YB₂ at 1.8 Å, which ranks 0.12 J/m² behind: contact potential −1.54 eV and work of separation 2.83 J/m², with a bare work function of 4.55 eV for Cu₃Al, a bare work function of 3.01 eV for YB₄ and B–Al nearest across (its joined cell's furthest atom, of Al, moved 0.25 Å)", "in the same DFT with YB₄ ending in Y₂B₂, B at 0.9 Å, B₂ at 1.4 Å, YB₂ at 1.8 Å, which ranks 0.12 J/m² behind: contact potential −1.80 eV and work of separation 2.80 J/m², with a bare work function of 3.01 eV for YB₄ and B–Cu nearest across (its joined cell's furthest atom, of Cu, moved 0.36 Å)", "another pair of endings ties with the first, in this ranking or in the potential's alone, so its values could have come first"], "bonding": "shortest distance across 2.00 Å (B–Cu, the film's atom first); contacts within 1.17 times their covalent radii and 0.7 Å of both atoms' shortest: B–Cu 16.4 per nm² at 2.00–2.38 Å, Y–Cu 2.3 per nm² at 2.98 Å", "structure": {"cell_A": [[4.175, 0.0, 0.0], [0.0, 10.192, 0.0], [0.0, 0.0, 40.32]], "symbols": "Cu Cu Cu Al Al Cu Cu Cu Cu Cu Cu Al Al Cu Cu Cu Cu Cu Cu Al Al Cu Cu Cu Cu Cu Cu Al Al Cu Cu Cu Cu Cu Cu Al Al Cu Cu Cu Cu Cu Cu Al Al Cu Cu Cu Y Y B B B B B B B Y B B B B Y B B B B B Y Y B B B B B B B Y B B B B Y B B B B B Y Y B B B B B B B Y B B B B Y B B B B B", "substrate_atoms": 48, "positions_from_the_learned_potential_A": [[2.09, 1.26, 6.82], [2.09, 3.83, 6.82], [4.18, 10.19, 7.42], [4.17, 2.55, 7.34], [2.09, 10.19, 8.96], [2.09, 2.55, 8.98], [4.18, 1.28, 9.67], [4.17, 3.81, 9.67], [2.09, 1.28, 11.15], [2.09, 3.82, 11.15], [0.0, 0.0, 11.88], [0.0, 2.55, 11.89], [2.09, 0.0, 13.34], [2.09, 2.55, 13.35], [0.0, 1.28, 14.12], [0.0, 3.82, 14.12], [2.09, 1.3, 15.6], [2.09, 3.8, 15.6], [4.16, 0.0, 16.29], [0.01, 2.55, 16.36], [2.06, 10.15, 17.83], [2.13, 2.55, 18.01], [0.05, 1.22, 18.53], [0.04, 3.89, 18.53], [2.09, 6.36, 6.82], [2.09, 8.93, 6.82], [4.18, 5.09, 7.42], [4.17, 7.64, 7.34], [2.09, 5.1, 8.96], [2.09, 7.64, 8.98], [4.18, 6.38, 9.67], [4.17, 8.91, 9.67], [2.09, 6.37, 11.15], [2.09, 8.92, 11.15], [0.0, 5.1, 11.88], [0.0, 7.64, 11.89], [2.09, 5.1, 13.34], [2.09, 7.64, 13.35], [4.17, 6.36, 14.06], [4.17, 8.94, 14.06], [2.07, 6.34, 15.52], [2.07, 8.95, 15.52], [4.16, 5.09, 16.29], [4.12, 7.65, 16.21], [2.06, 5.14, 17.82], [1.97, 7.65, 17.66], [4.07, 6.43, 18.41], [4.07, 8.86, 18.42], [1.49, 5.8, 33.5], [1.49, 9.51, 33.5], [3.57, 3.33, 33.48], [3.58, 1.79, 33.48], [3.55, 7.66, 32.81], [3.58, 0.63, 32.31], [3.57, 4.49, 32.31], [3.58, 9.1, 31.9], [3.57, 6.21, 31.9], [1.49, 2.56, 31.84], [0.65, 0.0, 31.18], [2.33, 0.0, 31.18], [2.33, 5.11, 31.18], [0.65, 5.12, 31.18], [1.5, 7.66, 30.52], [3.58, 1.07, 30.5], [3.58, 4.05, 30.5], [3.58, 9.51, 30.12], [3.58, 5.8, 30.12], [3.58, 2.56, 29.61], [1.49, 0.76, 28.72], [1.49, 4.35, 28.72], [3.58, 8.53, 28.72], [3.58, 6.78, 28.72], [3.58, 2.56, 27.85], [3.58, 5.8, 27.31], [3.58, 9.51, 27.31], [3.58, 4.04, 26.93], [3.58, 1.08, 26.93], [1.49, 7.65, 26.93], [0.64, 5.11, 26.24], [2.34, 5.11, 26.24], [2.34, 0.01, 26.24], [0.64, 0.01, 26.24], [1.49, 2.56, 25.55], [3.58, 6.18, 25.55], [3.58, 9.13, 25.55], [3.58, 4.41, 25.17], [3.58, 0.7, 25.17], [3.58, 7.65, 24.63], [1.51, 5.85, 23.76], [1.5, 9.44, 23.76], [3.56, 3.42, 23.78], [3.56, 1.69, 23.77], [3.59, 7.65, 22.88], [3.59, 0.69, 22.38], [3.59, 4.42, 22.38], [3.6, 9.13, 21.97], [3.6, 6.18, 21.97], [1.52, 2.56, 21.84], [0.65, 0.02, 21.31], [2.34, 10.19, 21.28], [2.35, 5.12, 21.28], [0.66, 5.1, 21.3], [1.61, 7.65, 20.58], [3.55, 1.09, 20.66], [3.56, 4.03, 20.66], [3.59, 9.59, 20.21], [3.6, 5.72, 20.22], [3.41, 2.56, 19.87]], "relaxed_positions_A": [[2.09, 1.26, 6.82], [2.09, 3.83, 6.82], [4.18, 10.19, 7.42], [4.17, 2.55, 7.34], [2.09, 10.19, 8.96], [2.09, 2.55, 8.98], [4.18, 1.28, 9.67], [4.17, 3.81, 9.67], [2.09, 1.28, 11.15], [2.09, 3.82, 11.15], [0.0, 0.0, 11.88], [0.0, 2.55, 11.89], [2.09, 0.0, 13.34], [2.09, 2.55, 13.35], [-0.0, 1.28, 14.13], [-0.0, 3.82, 14.13], [2.08, 1.31, 15.61], [2.08, 3.79, 15.61], [4.14, 0.0, 16.31], [-0.0, 2.55, 16.38], [2.04, 10.14, 17.8], [2.11, 2.55, 18.03], [0.0, 1.21, 18.55], [0.0, 3.89, 18.55], [2.09, 6.36, 6.82], [2.09, 8.93, 6.82], [4.18, 5.09, 7.42], [4.17, 7.64, 7.34], [2.09, 5.1, 8.96], [2.09, 7.64, 8.98], [4.18, 6.38, 9.67], [4.17, 8.91, 9.67], [2.09, 6.37, 11.15], [2.09, 8.92, 11.15], [0.0, 5.1, 11.88], [0.0, 7.64, 11.89], [2.09, 5.1, 13.34], [2.09, 7.64, 13.35], [4.16, 6.36, 14.09], [4.16, 8.93, 14.09], [2.05, 6.35, 15.53], [2.05, 8.94, 15.53], [4.14, 5.09, 16.3], [4.1, 7.65, 16.26], [2.04, 5.15, 17.8], [1.95, 7.65, 17.7], [4.06, 6.42, 18.48], [4.06, 8.87, 18.48], [1.55, 5.79, 33.62], [1.56, 9.51, 33.62], [3.64, 3.33, 33.6], [3.64, 1.79, 33.6], [3.61, 7.65, 32.93], [3.64, 0.63, 32.44], [3.64, 4.48, 32.43], [3.64, 9.1, 32.03], [3.64, 6.2, 32.03], [1.55, 2.55, 31.97], [0.72, -0.0, 31.3], [2.4, -0.0, 31.3], [2.39, 5.11, 31.3], [0.71, 5.11, 31.3], [1.56, 7.65, 30.64], [3.65, 1.07, 30.63], [3.64, 4.04, 30.63], [3.65, 9.5, 30.25], [3.64, 5.8, 30.24], [3.65, 2.55, 29.73], [1.56, 0.76, 28.84], [1.55, 4.35, 28.84], [3.65, 8.52, 28.84], [3.64, 6.77, 28.84], [3.64, 2.55, 27.97], [3.64, 5.8, 27.43], [3.64, 9.5, 27.43], [3.64, 4.03, 27.05], [3.64, 1.08, 27.05], [1.55, 7.65, 27.05], [0.71, 5.1, 26.36], [2.41, 5.1, 26.36], [2.4, 0.0, 26.36], [0.7, 0.01, 26.36], [1.55, 2.55, 25.67], [3.64, 6.17, 25.68], [3.64, 9.13, 25.68], [3.64, 4.41, 25.3], [3.64, 0.7, 25.29], [3.65, 7.65, 24.75], [1.56, 5.84, 23.88], [1.56, 9.46, 23.88], [3.63, 3.43, 23.88], [3.63, 1.68, 23.88], [3.66, 7.65, 22.99], [3.64, 0.68, 22.48], [3.64, 4.43, 22.48], [3.65, 9.11, 22.07], [3.65, 6.19, 22.07], [1.55, 2.55, 21.96], [0.71, 0.01, 21.39], [2.4, 10.19, 21.37], [2.4, 5.11, 21.37], [0.71, 5.1, 21.39], [1.63, 7.65, 20.66], [3.62, 1.07, 20.73], [3.62, 4.04, 20.73], [3.65, 9.56, 20.32], [3.65, 5.74, 20.32], [3.52, 2.55, 19.96]], "largest_force_eV_per_A": 0.031}, "run_times": ["structure search with the learned potential PET-MAD and D3 (108 atoms): 367 s on 16 vCPUs (AMD EPYC).", "r²SCAN+rVV10 relaxation of a slab in our DFT code, 7 runs (48 to 108 atoms): 48 to 198 s each on 16 vCPUs (AMD EPYC, Intel Xeon).", "r²SCAN+rVV10 single point of a slab in our DFT code, 7 runs (48 to 108 atoms): 44 to 248 s each on 16 vCPUs (AMD EPYC, Intel Xeon)."]}